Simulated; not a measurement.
{"formula": "Na5ICl4", "space_group": "I4/m", "property": "band gap", "method": {"name": "HSE06, without phonons or spin–orbit coupling, but for the values that name the coupling", "program": "dft"}, "notes": ["The change that spin–orbit coupling makes to the gap is from HSE06 made self-consistent with it.", "Coordinates of k are in the reciprocal axes of the conventional cell."], "structure": {"cell": {"a": 9.086, "c": 5.806}, "sites": [["Na", "2a", 0, 0, 0], ["Na", "8h", 0.1813, 0.3895, 0], ["I", "2b", 0, 0, 0.5], ["Cl", "8h", 0.1041, 0.6965, 0]], "relaxed_in": "r²SCAN+rVV10", "starting_structure": "a calculated one from the Alexandria database"}, "values": {"band_gap_eV": 5.71, "gap_type": "indirect, but nearly direct", "valence_top_at": "zone-boundary point k = (0.5, 0.5, 0)", "conduction_bottom_at": "Γ", "least_direct_gap_eV": 5.74, "least_direct_gap_at": "Γ", "band_gap_with_spin_orbit_eV": 5.49, "gap_type_with_spin_orbit": "direct, or nearly so", "least_direct_gap_with_spin_orbit_eV": 5.49}, "ground_state": {"method": "r²SCAN+rVV10", "program": "dft", "energy_above_hull_meV_per_atom": 34, "band_gap_eV": 5.2, "band_gap_with_spin_orbit_eV": 5.0, "magnetic_order": "none"}, "notes_on_the_results": {"on_the_method": {"known_error": "In our tests on ten ionic halides to which it gave 4 to 6 eV, HSE06 was 1.1 to 2.6 eV narrower than the measured band gap."}}, "run_times": {"this_property": ["HSE06 single point with band energies, 2 runs (10 atoms, bands at 1 k-point): 4 s (3×3×3 k-mesh) and 6 s (24 k-points) on 16 vCPUs.", "HSE06+SOC single point with band energies (10 atoms, 3×3×3 k-mesh, bands at 1 k-point): 21 s on 16 vCPUs (AMD EPYC).", "Together these used 8.3 vCPU-minutes."]}}